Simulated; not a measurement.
{"formula": "Sr2Mg12Pt7", "space_group": "P-6", "property": "relaxed structure and formation energy", "method": {"name": "r²SCAN", "program": "our DFT code", "known_error": "On alloys and other crystals with few anions or none in our tests, it missed measured formation enthalpies by 0.05 eV per atom and volumes by 1.5% on average. Its competing phases and elements may have used any of our builds. Put on one zero, their energies agreed within 0.13 meV per atom in nine of ten, but about one magnetic run in fifty ended in another state."}, "notes": ["A learned potential took the relaxation's first steps, and DFT finished it. No distortion of lower symmetry was looked for, except any that an order of spins or orbitals brings, so the crystal may be unstable against one.", "The values with spin–orbit coupling rest on a further run, with no atom moved. All the others leave it out. In our tests on six compounds, our DFT code and VASP differed by 0.01 eV per atom on average in the coupling's effect on the formation energy.", "The hull is built from a list of measured and predicted phases of these elements, in the same method. Most of those were relaxed by a learned potential and then loosely by DFT, which in a few left the potential's cell as it was.", "In our tests the cohesive energies of 22 transition metals missed by 0.4 eV per atom on average, and a compound carries its elements' errors in proportion.", "The states at the Fermi level are averaged over about 0.1 eV.", "A label such as Sr1 counts that element's sites, in the structure's order.", "The formation energy is relative to fcc Sr (ferromagnetic in r²SCAN, unlike the real metal; the moments lower that metal by about 8 meV per Sr atom), hcp Mg and fcc Pt.", "Our list of phases has no other structure of this formula, so none was compared."], "structure": {"cell": {"a": 10.786, "c": 4.169}, "sites": [["Sr", "1a", 0, 0, 0], ["Sr", "1d", "1/3", "2/3", 0.5], ["Mg", "3j", 0.1009, 0.3876, 0], ["Mg", "3j", 0.3903, 0.2116, 0], ["Mg", "3k", 0.0525, 0.7632, 0.5], ["Mg", "3k", 0.5445, 0.1183, 0.5], ["Pt", "1e", "2/3", "1/3", 0], ["Pt", "3j", 0.0709, 0.6189, 0], ["Pt", "3k", 0.2577, 0.0441, 0.5]], "relaxed_in": "r²SCAN", "before_relaxation": {"source": "a calculated one from the Alexandria database", "space_group": "P-6", "cell": {"a": 10.886, "c": 4.179}, "sites": [["Sr", "1a", 0, 0, 0], ["Sr", "1d", "1/3", "2/3", 0.5], ["Mg", "3j", 0.1013, 0.3875, 0], ["Mg", "3j", 0.3898, 0.2118, 0], ["Mg", "3k", 0.0522, 0.7639, 0.5], ["Mg", "3k", 0.5425, 0.1167, 0.5], ["Pt", "1e", "2/3", "1/3", 0], ["Pt", "3j", 0.0714, 0.6183, 0], ["Pt", "3k", 0.2565, 0.0435, 0.5]]}}, "values": {"formation_energy_eV_per_atom": -0.76, "energy_above_hull_meV_per_atom": 0, "cohesive_energy_eV_per_atom": 3.8, "band_gap_eV": 0.0, "states_at_fermi_level_per_eV_per_atom": 0.33, "unenhanced_sommerfeld_coefficient_mJ_per_K2_per_mol_of_atoms": 0.79, "density_g_per_cm3": 7.24, "volume_Å3_per_atom": 20.0, "magnetic_order": "none", "formation_energy_with_spin_orbit_eV_per_atom": -0.725, "band_gap_with_spin_orbit_eV": 0.0, "states_at_fermi_level_with_spin_orbit_per_eV_per_atom": 0.35, "dimensions_of_bonding": 3, "is_polar": false, "nearest_neighbours_Å": {"Mg–Pt": 2.59, "Sr–Pt": 3.31}, "neighbours": {"Sr1": "6 Pt at 3.31 Å and 12 Mg (6 at 3.56, 3 at 3.65 and 3 at 3.76 Å)", "Sr2": "6 Pt at 3.34 Å and 9 Mg (6 at 3.49 and 3 at 3.66 Å)", "Mg1 and Mg3": "4 Pt at 2.67 to 2.76 Å, 5 Mg at 2.97 to 3.33 Å and 3 Sr at 3.49 to 3.76 Å", "Mg2": "4 Pt (1 at 2.59, 1 at 2.64 and 2 at 2.66 Å), 7 Mg at 2.97 to 3.16 Å and 1 Sr at 3.65 Å", "Mg4": "5 Pt (1 at 2.78, 2 at 2.90 and 2 at 2.93 Å) and 9 Mg at 3.13 to 3.49 Å", "Pt1": "9 Mg (3 at 2.59 and 6 at 2.90 Å) [tricapped trigonal prism]", "Pt2": "7 Mg at 2.64 to 2.93 Å and 2 Sr at 3.34 Å", "Pt3": "7 Mg at 2.66 to 2.78 Å and 2 Sr at 3.31 Å"}, "shortest_distances_of_other_pairs_Å": {"Pt–Pt": 3.88}, "lowest_mixture_of_other_formulas": [{"formula": "Mg2Pt", "space_group": "I4/mcm", "share_of_atoms": 0.714, "formation_energy_eV_per_atom": -0.739, "structure_is_from": "the Materials Project"}, {"formula": "SrMgPt", "space_group": "P4/nmm", "share_of_atoms": 0.286, "formation_energy_eV_per_atom": -0.798, "structure_is_from": "OQMD"}], "energy_above_that_mixture_meV_per_atom": -4}, "notes_on_the_results": {"notes": ["The relaxed crystal is itself among the listed phases, one from Alexandria.", "No lower state came from starting with parallel spins."]}, "run_times": {"relaxation_and_ground_state": ["The learned potential PET-MAD, first guess at the structure, which DFT may not use (21 atoms): 14 s on 4 vCPUs (AMD EPYC).", "Our DFT code, r²SCAN single point (21 atoms, 54 k-points, spin-polarised): 1.8 min on 4 vCPUs (Intel Xeon Platinum 8175M).", "Our DFT code, r²SCAN single point, 4 runs (21 atoms): from 13 s (144 k-points, light settings) to 29 s (144 k-points, spin-polarised, light settings) on 16 vCPUs (AMD EPYC), summing to 87 s.", "Our DFT code, r²SCAN relaxation, 2 runs (21 atoms, 4 steps): 31 s (144 k-points) and 40 s (300 k-points) on 16 vCPUs (AMD EPYC).", "Our DFT code, r²SCAN single point with band energies (21 atoms, 160 k-points, bands at 72 k-points): 41 s on 16 vCPUs (AMD EPYC).", "Our DFT code, r²SCAN single point with density of states (21 atoms, 63 k-points, 504-point k-mesh for the density of states): 31 s on 16 vCPUs (AMD EPYC).", "Our DFT code, r²SCAN+SOC single point with density of states (21 atoms, 63 k-points, 504-point k-mesh for the density of states): 1.9 min on 16 vCPUs (AMD EPYC).", "Together these used 1.7 vCPU-hours."]}}